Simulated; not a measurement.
{"formula": "ScRuRhAl", "space_group": "F-43m", "property": "Mössbauer parameters", "of": {"nucleus": "99Ru"}, "method": {"name": "r²SCAN", "program": "dft", "known_error": "In our tests its isomer shifts missed 11 measured ones by 0.06 mm/s on average, of a range of 1.9."}, "notes": ["The parameters are for atoms at rest. Velocities are for the γ ray of 89.4 keV.", "The isomer shift is against Ru metal, from the density at the nucleus by a straight line that is fitted to the measured shifts of 11 sites. Four of those are complex ions, which we calculated in salts of our own choice."], "structure": {"cell": {"a": 6.182}, "sites": [["Sc", "4a", 0, 0, 0], ["Ru", "4c", 0.25, 0.25, 0.25], ["Rh", "4d", 0.75, 0.75, 0.75], ["Al", "4b", 0.5, 0.5, 0.5]], "relaxed_in": "r²SCAN", "starting_structure": "a calculated one from the Open Quantum Materials Database"}, "values": {"sites": {"Ru": {"isomer_shift_mm_per_s": -0.4, "quadrupole_coupling_mm_per_s": 0}}}, "ground_state": {"method": "r²SCAN", "program": "dft", "energy_above_hull_meV_per_atom": 26, "magnetic_order": "none"}, "notes_on_the_results": {"notes": ["By Löwdin's projections, Ru's d orbitals hold 7.64 electrons. These counts move charge from anions to cations, so they compare only between sites with like neighbours, and to about 0.03 electron."]}, "run_times": {"this_property": ["r²SCAN single point with electric field gradients, 2 runs (4 atoms): 15 s (19×19×19 k-mesh) and 27 s (26×26×26 k-mesh) on 4 vCPUs.", "r²SCAN single point (4 atoms, 15×15×15 k-mesh): 9 s on 4 vCPUs (AMD EPYC).", "Together these used 3.4 vCPU-minutes."]}}